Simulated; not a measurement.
{"formula": "FeNi3Pt2", "space_group": "Fmmm", "property": "orbital make-up of the electronic states", "method": {"name": "r²SCAN, with Löwdin's projections of the states", "program": "our DFT code", "known_error": "In our tests on 61 crystals, our DFT code and VASP agreed within 0.05 eV on a centre and 1 point on a share nine times in ten, but another choice of orbitals often changes a share by 10 to 60% of itself, and typically moves a centre by 0.1 eV, or by 0.3 for an early metal's d and 0.7 for a metal's p."}, "notes": ["Our DFT code projects the states on free atoms' orbitals, made orthogonal by Löwdin's method, and our own script averages over energy, so counts and shares are approximate.", "A shell's centre is the mean energy of the middle 80% of its filled states, over all its element's atoms, and its marks are the means around their 10% and 90% points. Its count includes its share of the bonds, so a formally empty shell has one too.", "Energies are from the Fermi level, and states are counted down to −12 eV. A shell may have gaps between its marks, so its centre is a mean and needn't be a level. Weight in a distant band can pull a mark far out, and the centre too.", "Densities of states are of both spins, and are converged to about 5%, except beside narrow peaks and in dips. Those at the Fermi level are averaged over about 0.1 eV, so beside a steep edge they take in its tail.", "The rest of the states lies in shells that aren't named, such as most elements' outer s, or in no orbital, as between the atoms. Most metals' empty p shells aren't projected on, so their neighbours' counts and shares take in part of that weight.", "These states are calculated without spin–orbit coupling, which would split Pt 5d.", "The remaining notes are on the crystal's structure and ground state.", "r²SCAN puts the magnetic metals Cr, Fe and Co too low in energy beside many of their compounds, so one that has been made can seem unstable, most of all where that element is among its competing phases.", "r²SCAN can give a metal moments that are too large, or that the real one lacks, and can choose the wrong order."], "structure": {"cell": {"a": 5.237, "b": 8.191, "c": 14.106}, "sites": [["Fe", "8i", 0, 0, 0.166], ["Ni", "8i", 0, 0, 0.3329], ["Ni", "16m", 0, 0.2478, 0.4168], ["Pt", "8f", 0.25, 0.25, 0.25], ["Pt", "8g", 0.2497, 0, 0]], "relaxed_in": "r²SCAN", "starting_structure": "a calculated one from the Alexandria database"}, "values": {"filled_shells": {"Fe 3d": {"electrons_per_atom": 6.5, "centre_eV": -3.61, "lower_mark_eV": -5.7, "upper_mark_eV": -1.2}, "Ni 3d": {"electrons_per_atom": 8.8, "centre_eV": -2.1, "lower_mark_eV": -4.3, "upper_mark_eV": -0.6}, "Pt 5d": {"electrons_per_atom": 9.1, "centre_eV": -3.8, "lower_mark_eV": -6.0, "upper_mark_eV": -1.0}}, "states_at_the_fermi_level_per_eV_per_atom": 0.96, "mean_states_per_eV_per_atom_in_ranges_from_the_fermi_level": {"−1.5 to 0 eV": 1.47, "−0.3 to 0 eV": 1.11, "0 to 0.3 eV": 0.96, "0 to 1.5 eV": 0.77}, "shares_at_the_fermi_level_percent": {"Ni 3d": 59, "Pt 5d": 21, "Fe 3d": 9, "the rest": 11}, "states_at_the_fermi_level_per_eV_per_atom_of_its_element": {"Fe 3d": 0.52, "Ni 3d": 1.13, "Pt 5d": 0.61}}, "ground_state": {"method": "r²SCAN", "program": "our DFT code", "energy_above_hull_meV_per_atom": 124, "magnetic_order": "ferromagnetic"}, "notes_on_the_results": {"notes": ["Within 1.5 eV of the Fermi level the density of states, per eV and atom and averaged over about 0.1 eV, is highest (2.41) at the lower end of that range. Within 1.5 eV of the Fermi level it is lowest (0.54) at +1.40 eV."]}, "run_times": {"this_property": ["Our DFT code, r²SCAN single point with density of states (12 atoms, 9×9×9 k-mesh, 16×16×16 k-mesh for the density of states, spin-polarised): 3.3 min on 16 vCPUs (Intel Xeon)."]}}